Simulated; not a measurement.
{"series": "NbCl5* + H* → NbCl4* + HCl* on NbSi₂(10-12)", "what_changes": "the layer that covers the face", "about": "These values are gathered from the members' own records, and the series may have further members that aren't given here. A pair of members is compared in the methods that have both. The methods disagree on it if two put it in opposite orders, each by more than any stated margin, and it's otherwise too close to tell if one is within that margin. Signs are counted likewise. A percentage is null where the mean size is within the margin. Agreement between methods doesn't show that they're right.", "quantities": [{"quantity": "the top above the reactants, in eV", "methods_and_checks": ["Plane-wave PAW DFT. rev-vdW-DF2 made the structures and vibrations, from starts that learned potentials proposed, and r²SCAN+rVV10, optB88-vdW and RPBE are single points on those structures. optB88-vdW is close kin to rev-vdW-DF2, so their agreement shows little. RPBE has no dispersion, so it binds large fragments too weakly, to the slab and to each other. A star marks what is adsorbed. Energies are electronic, with no zero-point energy unless they say so. PET-MAD ran with D3 dispersion. A covered cell keeps its whole layer, and no barrier to getting through that is counted. Against 15 barriers of small molecules on Ru, Rh, Ir and NiAl, derived from measurements (three are those of functionals that match molecular beams, one of them RPBE), the mean absolute error was 0.41 eV (46% of the mean size) in rev-vdW-DF2, 0.50 (55%) in r²SCAN+rVV10, 0.35 (39%) in optB88-vdW and 0.16 (18%) in RPBE. On average rev-vdW-DF2 put the 7 from the gas 0.56 eV (77%) too low, the 5 splittings on the surface 0.29 eV (31%) too low and the 3 recombinations 0.28 eV (22%) too high. In rev-vdW-DF2, 29 differences between them of over 0.2 eV (0.87 on average) were 58% off, and 86% had the right sign. So rev-vdW-DF2 missed our pass mark (0.2 eV and 25%, with differences under 50% off and 85% right in sign). RPBE met it. Trends between faces are barely tested. No measured case had a halogen, a precursor or a large ligand, or was on Mo or a silicide. That check is of clean faces. Among spectators only two values were checked, water's binding among O on Ru and CO's barrier to burning among O on Rh (with 0.44 of a layer, against the measured 0.5), and the mean absolute error was 0.18 eV (20% of the mean size) in rev-vdW-DF2, 0.33 (37%) in r²SCAN+rVV10, 0.18 (21%) in optB88-vdW and 0.27 (30%) in RPBE. These are too few for a pass."], "members": [{"member": "none", "rev-vdW-DF2": 2.09, "r²SCAN+rVV10": 2.29, "optB88-vdW": 2.07, "RPBE": 2.25}, {"member": "H*, 15 in the cell, or 9.8 a nm²", "note": "Its own record lists doubts. ", "rev-vdW-DF2": 1.69, "r²SCAN+rVV10": 1.78, "optB88-vdW": 1.69, "RPBE": 1.57}], "agreement": {"margin": 0.05, "all methods but RPBE": {"on_each_member's_sign": {"agree": 2, "disagree": 0}, "on_each_pair's_order": {"agree": 1, "disagree": 0}}, "all methods": {"on_each_member's_sign": {"agree": 2, "disagree": 0}, "on_each_pair's_order": {"agree": 1, "disagree": 0}}, "r²SCAN+rVV10 against rev-vdW-DF2": {"on_each_member's_sign": {"agree": 2, "disagree": 0}, "on_each_pair's_order": {"agree": 1, "disagree": 0}, "mean_difference": 0.145, "mean_absolute_difference_as_percent_of_the_mean_size": 7.7, "mean_absolute_difference_in_changes_between_members_as_percent_of_their_mean_size": 27.5}, "optB88-vdW against rev-vdW-DF2": {"on_each_member's_sign": {"agree": 2, "disagree": 0}, "on_each_pair's_order": {"agree": 1, "disagree": 0}, "mean_difference": -0.01, "mean_absolute_difference_as_percent_of_the_mean_size": 0.5, "mean_absolute_difference_in_changes_between_members_as_percent_of_their_mean_size": 5.0}, "RPBE against rev-vdW-DF2": {"on_each_member's_sign": {"agree": 2, "disagree": 0}, "on_each_pair's_order": {"agree": 1, "disagree": 0}, "mean_difference": 0.02, "mean_absolute_difference_as_percent_of_the_mean_size": 7.4, "mean_absolute_difference_in_changes_between_members_as_percent_of_their_mean_size": 70.0}}}]}